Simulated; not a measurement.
{"series": "Binding of H₃SiO₄⁻, to give Cd(II) with n × silicate, at a net charge of +2 − n", "what_changes": "the number of ligands, n", "about": "These values are gathered from the members' own records, and the series may have further members that aren't given here. A pair of members is compared in the methods that have both. The methods disagree on it if two put it in opposite orders, each by more than any stated margin, and it's otherwise too close to tell if one is within that margin. Signs are counted likewise. A percentage is null where the mean size is within the margin. Agreement between methods doesn't show that they're right.", "quantities": [{"quantity": "log₁₀ K of binding, with 12 outer waters", "methods_and_checks": ["Single points in def2-TZVPD and SMD water, with any CCSD(T) in a local approximation (DLPNO) and near its basis limit, on B3LYP-D4's structures and vibrations of the lowest forms that a learned potential proposed, at 25 °C. Any CCSD(T) has ωB97M-V's outer waters. All methods share their arrangements, which scatter by about 6 kJ/mol a solute, so small differences between members may be chance. Against 553 binding constants that were measured, or follow from measured constants, ωB97M-V's values with 12 outer waters were 2.5 powers of ten off on average (50% of their mean size), with a mean error of +1.8. The other methods' average misses were: PBE0-D3(BJ) 3.3, r²SCAN-D4 2.9, CCSD(T) 2.5 (on 131). Between like-charged cases that differ only in the ion or the ligand, the 2741 changes were off by 67% of their measured mean size, and 92% of the 1754 of a power of ten or more had the right sign. Within one oxidation state, the 2708 changes were off by 67% of their measured mean size, and 92% of the 1736 of a power of ten or more had the right sign. The check of ωB97M-V, whose marks were 2 powers of ten, 50% and 85%, was missed."], "members": [{"member": "n = 1", "note": "[Cd(H₂O)₇]²⁺ + H₃SiO₄⁻ ⇌ [Cd(H₃SiO₄)(H₂O)₅]⁺ + 2 H₂O.", "ωB97M-V": 3.0, "PBE0-D3(BJ)": 5.0, "r²SCAN-D4": 3.0, "CCSD(T)": 4.5}, {"member": "n = 2", "note": "[Cd(H₃SiO₄)(H₂O)₅]⁺ + H₃SiO₄⁻ ⇌ [Cd(H₃SiO₄)₂(H₂O)₄] + H₂O.", "ωB97M-V": 3.7, "PBE0-D3(BJ)": 2.7, "r²SCAN-D4": 2.7}], "agreement": {"margin": 0.5, "all methods": {"on_each_member's_sign": {"agree": 2, "disagree": 0}, "on_each_pair's_order": {"agree": 0, "disagree": 1}}, "PBE0-D3(BJ) against ωB97M-V": {"on_each_member's_sign": {"agree": 2, "disagree": 0}, "on_each_pair's_order": {"agree": 0, "disagree": 1}, "mean_difference": 0.5, "mean_absolute_difference_as_percent_of_the_mean_size": 44.8, "mean_absolute_difference_in_changes_between_members_as_percent_of_their_mean_size": 428.6}, "r²SCAN-D4 against ωB97M-V": {"on_each_member's_sign": {"agree": 2, "disagree": 0}, "on_each_pair's_order": {"agree": 0, "disagree": 0, "too_close_to_tell": 1}, "mean_difference": -0.5, "mean_absolute_difference_as_percent_of_the_mean_size": 14.9, "mean_absolute_difference_in_changes_between_members_as_percent_of_their_mean_size": 142.9}}}, {"quantity": "log₁₀ K of binding, with no outer waters", "methods_and_checks": ["Single points in def2-TZVPD and SMD water, with any CCSD(T) in a local approximation (DLPNO) and near its basis limit, on B3LYP-D4's structures and vibrations of the lowest forms that a learned potential proposed, at 25 °C. Each species' form was chosen by ωB97M-V, allowing for outer waters, and so needn't be its lowest without them, or in another method. Against 553 binding constants that were measured, or follow from measured constants, ωB97M-V's values with no outer waters were 9.3 powers of ten off on average (185% of their mean size), with a mean error of +9.3. The other methods' average misses were: PBE0-D3(BJ) 10.0, r²SCAN-D4 10.1, LC-ωPBE-D3(BJ) 10.4, CCSD(T) 9.1 (on 188). Between like-charged cases that differ only in the ion or the ligand, the 2741 changes were off by 121% of their measured mean size, and 93% of the 1754 of a power of ten or more had the right sign. Within one oxidation state, the 2708 changes were off by 120% of their measured mean size, and 93% of the 1736 of a power of ten or more had the right sign. The check of ωB97M-V, whose marks were 2 powers of ten, 50% and 85%, was missed."], "members": [{"member": "n = 1", "note": "[Cd(H₂O)₇]²⁺ + H₃SiO₄⁻ ⇌ [Cd(H₃SiO₄)(H₂O)₅]⁺ + 2 H₂O.", "ωB97M-V": 9.0, "PBE0-D3(BJ)": 10.6, "r²SCAN-D4": 9.4, "LC-ωPBE-D3(BJ)": 10.4, "CCSD(T)": 10.5}, {"member": "n = 2", "note": "[Cd(H₃SiO₄)(H₂O)₅]⁺ + H₃SiO₄⁻ ⇌ [Cd(H₃SiO₄)₂(H₂O)₄] + H₂O.", "ωB97M-V": 8.1, "PBE0-D3(BJ)": 8.2, "r²SCAN-D4": 8.9, "LC-ωPBE-D3(BJ)": 8.3}], "agreement": {"margin": 0.5, "all methods": {"on_each_member's_sign": {"agree": 2, "disagree": 0}, "on_each_pair's_order": {"agree": 0, "disagree": 0, "too_close_to_tell": 1}}, "PBE0-D3(BJ) against ωB97M-V": {"on_each_member's_sign": {"agree": 2, "disagree": 0}, "on_each_pair's_order": {"agree": 1, "disagree": 0}, "mean_difference": 0.85, "mean_absolute_difference_as_percent_of_the_mean_size": 9.9, "mean_absolute_difference_in_changes_between_members_as_percent_of_their_mean_size": 166.7}, "r²SCAN-D4 against ωB97M-V": {"on_each_member's_sign": {"agree": 2, "disagree": 0}, "on_each_pair's_order": {"agree": 0, "disagree": 0, "too_close_to_tell": 1}, "mean_difference": 0.6, "mean_absolute_difference_as_percent_of_the_mean_size": 7.0, "mean_absolute_difference_in_changes_between_members_as_percent_of_their_mean_size": 44.4}, "LC-ωPBE-D3(BJ) against ωB97M-V": {"on_each_member's_sign": {"agree": 2, "disagree": 0}, "on_each_pair's_order": {"agree": 1, "disagree": 0}, "mean_difference": 0.8, "mean_absolute_difference_as_percent_of_the_mean_size": 9.4, "mean_absolute_difference_in_changes_between_members_as_percent_of_their_mean_size": 133.3}}}, {"quantity": "the product's shortest bond from the centre to that ligand, in Å", "methods_and_checks": ["B3LYP-D4 in C-PCM water, with no outer waters. Each species' form was chosen by ωB97M-V, allowing for outer waters, and so needn't be its lowest without them, or in another method."], "members": [{"member": "n = 1", "note": "In [Cd(H₃SiO₄)(H₂O)₅]⁺.", "B3LYP-D4": 2.198}, {"member": "n = 2", "note": "In [Cd(H₃SiO₄)₂(H₂O)₄].", "B3LYP-D4": 2.21}]}]}